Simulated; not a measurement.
{"formula": "Na2CeYSe4", "space_group": "P2/m", "property": "effective masses", "method": {"name": "r²SCAN+rVV10 without spin–orbit coupling or phonons, as the bare bands' conductivity masses, averaged over each edge's carriers at 300 K", "program": "The DFT code and BoltzTraP2 26.3.1", "known_error": "We have no test on magnets or on bands as narrow as its holes', whose masses depend strongly on the functional, and whose real carriers often hop as small polarons."}, "notes": ["A carrier's mass is the harmonic mean over directions.", "The distance to the next band is the least at one k-point, among the states within 0.1 eV of the edge.", "A density-of-states mass is that of one band with both spins which would hold as many carriers.", "The moments are held in their order, which a real crystal may have lost at 300 K. Another order, even of nearly the same energy, can halve or double a heavy mass.", "Values are capped at 50 mₑ. A heavier mass is only rough, and the interpolation's noise can make it far too light.", "Coordinates of k are in the reciprocal axes of the conventional cell.", "The remaining notes are on the crystal's structure and ground state.", "r²SCAN leaves the 4f electron of trivalent Ce at the Fermi level, which can make an insulator a metal. A partly filled 4f shell has several states in r²SCAN, and a calculation can end in one that is up to 0.1 eV per atom above the lowest.", "Beside the open 4f shell of trivalent Ce, Eu or Yb, the gap in r²SCAN+rVV10 usually opens at the 4f levels, and was 4 to 8 times too narrow in our tests on five oxides.", "r²SCAN+rVV10 can choose the wrong magnetic order, or give one to a crystal that really has none."], "caution": "Some of these results are doubtful; see the notes after them.", "values": {"electron_mass_mₑ": 0.9, "electron_masses_by_direction_mₑ": {"at 2° from the normal to the bc plane": 0.84, "along b": 0.89, "at 2° from c": 0.97}, "electron_density_of_states_mass_mₑ": 0.71, "effective_density_of_conduction_states_at_300_K_per_cm3": 1.5e+19, "conduction_bottom_at": "zone-boundary point k = (0.5, 0.5, −0.5)", "distance_to_the_next_conduction_band_of_its_spin_eV": 0.02, "distance_to_the_conduction_bottom_of_the_other_spin_eV": 0.09, "hole_mass_mₑ": "over 50", "hole_masses_by_direction_mₑ": {"along b": 20, "at 3° from c": "over 50", "at 3° from the normal to the bc plane": "over 50"}, "hole_density_of_states_mass_mₑ": 15, "effective_density_of_valence_states_at_300_K_per_cm3": 1.5e+21, "valence_top_at": "zone-boundary point k = (0.5, 0.5, 0)", "distance_to_the_next_valence_band_of_its_spin_eV": 1.53, "distance_to_the_valence_top_of_the_other_spin_eV": 1.55}, "structure": {"cell": {"a": 7.291, "b": 4.205, "c": 7.276, "beta": 109.46}, "sites": [["Na", "1a", 0, 0, 0], ["Na", "1e", 0.5, 0.5, 0], ["Ce", "1f", 0, 0.5, 0.5], ["Y", "1g", 0.5, 0, 0.5], ["Se", "2m", 0.2549, 0, 0.7385], ["Se", "2n", 0.2631, 0.5, 0.2654]], "relaxed_in": "r²SCAN+rVV10", "starting_structure": "a calculated one from the Alexandria database"}, "ground_state": {"method": "r²SCAN+rVV10", "program": "dft", "energy_above_hull_meV_per_atom": 6, "magnetic_order": "ferromagnetic", "kind_of_order_is_decided_in_this_method": false}, "notes_on_the_results": {"notes": ["The valence band comes within 0.02 eV of its top at the zone-boundary point k = (0.5, 0.5, −0.5) too.", "Holes, whose edge lies at the zone-boundary point k = (0.5, 0.5, 0): 20.3 mₑ along b, 380 at 3° from c and 2700 at 3° from the normal to the bc plane, with a harmonic mean of 57. Their band comes within 0.02 eV of that edge at the zone-boundary point k = (0.5, 0.5, −0.5), where the gap counts as direct. Their density-of-states mass, that of one band with both spins which would hold as many carriers as all their valleys do, is 15.0 mₑ. At the edge's own wavevector, the next band of its spin lies 1.96 eV lower. Among the states within 0.1 eV of the edge, that vertical distance falls to about 1.53 eV. The other spin's edge lies about 1.55 eV lower.", "HSE06 puts the valence top at Γ, so the holes' masses may differ from these.", "The gap of these bands, 0.76 eV, is well under HSE06's, 2.72, so their edges may be other states than the real ones, or have other shapes.", "The conduction band may be cerium's 4f, which r²SCAN misplaces.", "The remaining notes are on the crystal's structure and ground state.", "The magnetic order is undecided, since the lowest states are too close to rank with confidence.", "The magnetic order is in doubt, since the runs that ranked the orders may have filled the orbitals differently."]}, "run_times": {"this_property": ["r²SCAN+rVV10 single point with band energies, 5 runs (8 atoms, 200 k-points, spin-polarised): from 54 s (bands at 78 k-points) to 76 s (bands at 320 k-points) on 16 vCPUs (Intel Xeon), summing to 5.5 min.", "BoltzTraP2, band interpolation and Boltzmann transport (8 atoms, 8 bands, 594 irreducible k-points): 10 s on 4 vCPUs (AMD EPYC).", "Together these used 89 vCPU-minutes."]}}